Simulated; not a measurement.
{"material": "P6/mmm CoSn(10-10) on Cmcm ScGe(111)", "family": "joints between two conductors", "design": {"substrate": "ScGe", "film": "CoSn", "fit": 1}, "method": "One abrupt interface between two stoichiometric slabs in vacuum, at 0 K, with the film strained to the substrate. Indices are on the axes of each space group's standard setting. Each crystal was relaxed beforehand in r²SCAN+rVV10 in VASP. The learned potential PET-MAD ranked its faces and endings, and with D3 chose the arrangement, and but for magnetic metals and some other magnets set the film's thinning and inner displacements and each slab's far face, which DFT holds as they are. r²SCAN+rVV10 in our DFT code (PAW, 480 eV, dipole correction) relaxed up to 6 Å on each side of the interface, and the same atoms of each slab alone, for up to three pairs of endings. The values are those of the pair with the highest work of separation less the cost of its two cuts, which is the potential's less what the bare slabs gain in DFT.", "check_against_measurements": {"summary": "The works were compared with published values for 30 pairs. The 6 pairs of solid elements, whose values rest on estimated surface energies, were 0.27 J/m² off (root mean square), but the 24 of a metal on a carbide, nitride or boride, mostly measured as liquid drops and then raised by 28% (the median by which the solid metals' calculated surface energies exceed their liquids' measured surface tensions), were 1.3 J/m² too high on average, and their differences hardly beat predicting none (1.15 against 1.26 J/m²). The work functions of 41 faces, nearly all of elements, were 0.31 eV off, and 0.11 eV too low on average. Works between other compounds, and the distance, are unchecked. About a fifth of the library was added after this comparison: most of its magnets, ordered alloys and semimetals, every crystal of over 24 atoms, and those with Pr, Nd or a noble gas.", "properties": {"work of separation": {"bar": "missed, with an error in a change of 1.18 J/m², against a bar of 0.45 and 1.44 for predicting no change", "least_change_taken_as_resolved": "1.45 J/m²"}, "contact potential": {"bar": "missed, with an error in a change of 0.41 eV, against a bar of 0.30 and 0.82 for predicting no change", "least_change_taken_as_resolved": "0.45 eV"}}}, "warnings": ["CoSn is taken to have no magnetic order, and so has no spin here, whether or not r²SCAN would give it a moment.", "Nothing tests how far the two crystals would react in time, or whether this interface could be grown. Other faces, endings or oxygen contents can give very different values."], "substrate": {"formula": "ScGe", "space_group": "Cmcm", "lattice_lengths_A": [4.009, 10.064, 3.758], "face": "(111)", "cells_in_the_ending": 1, "outer_planes_before_relaxing": "ScGe, ScGe at 0.8 Å, ScGe at 2.7 Å", "on_the_relaxed_bare_face": "each element's outermost atom lies at a depth of 0.0 Å for Ge and 0.3 Å for Sc", "bare_work_function_eV": 4.18}, "film": {"formula": "CoSn", "space_group": "P6/mmm", "lattice_lengths_A": [5.231, 5.231, 4.174], "face": "(10-10)", "cells_in_the_ending": 1, "outer_planes_before_relaxing": "CoSn, Sn at 1.5 Å, Co₂ at 2.3 Å", "on_the_relaxed_bare_face": "each element's outermost atom lies at a depth of 0.0 Å for Co and 0.0 Å for Sn", "note": "The lattice lengths are the unstrained crystal's, and the bare levels the strained film's.", "bare_work_function_eV": 4.4}, "fit": "4 cells of CoSn(10-10) on 3 of ScGe(111), with [1-21-3] along [11-2], in 86.0 Å² and 132 atoms; the film is strained by +0.2% and −1.8% in the plane and +0.7% along its normal", "values": {"work_of_separation_J_per_m2": 2.31, "shortest_distance_across_A": 2.28, "contact_potential_eV": 0.22}, "standard_errors": {}, "definitions": {"work_of_separation_J_per_m2": "The energy to part the interface into two relaxed slabs, with the film still strained.", "shortest_distance_across_A": "The shortest distance between an atom of the substrate and one of the film.", "contact_potential_eV": "The film's work function less the substrate's, on the bare faces that join."}, "search": ["the learned potential PET-MAD, with D3's dispersion, relaxed 32 placings of 2 pairs of endings, and has a work of separation of 2.53 J/m² for this one", "ScGe ends, before relaxing and in one cell of its face, in ScGe, ScGe at 0.8 Å, ScGe at 2.7 Å", "CoSn ends, before relaxing and in one cell of its face, in CoSn, Sn at 1.5 Å, Co₂ at 2.3 Å"], "other_endings": ["in the same DFT with CoSn ending in Sn, Co₂ at 0.8 Å, Sn at 1.5 Å, which ranks 0.41 J/m² behind: contact potential +0.11 eV and work of separation 1.89 J/m², with a bare work function of 4.29 eV for CoSn and Co–Ge nearest across (its joined cell's furthest atom, of Sc, moved 0.43 Å)"], "bonding": "shortest distance across 2.28 Å (Co–Ge, the film's atom first); contacts within 1.17 times their covalent radii and 0.7 Å of both atoms' shortest: Co–Ge 4.7 per nm² at 2.28–2.42 Å, Co–Sc 4.7 per nm² at 2.38–2.85 Å, Sn–Ge 3.5 per nm² at 2.85–3.03 Å, Sn–Sc 5.8 per nm² at 2.95–3.19 Å", "structure": {"cell_A": [[-3.933, 5.291, 0.0], [-12.317, -5.291, 0.0], [0.0, 0.0, 40.32]], "symbols": "Ge Sc Sc Ge Ge Sc Sc Ge Ge Sc Sc Ge Ge Sc Sc Ge Ge Sc Sc Ge Ge Sc Sc Ge Ge Sc Sc Ge Ge Sc Sc Ge Ge Sc Sc Ge Ge Sc Sc Ge Ge Sc Sc Ge Ge Sc Sc Ge Ge Sc Sc Ge Ge Sc Sc Ge Ge Sc Sc Ge Sn Co Co Sn Co Sn Sn Co Co Sn Co Sn Sn Co Co Sn Co Sn Sn Co Co Sn Co Sn Sn Co Co Sn Co Sn Sn Co Co Sn Co Sn Sn Co Co Sn Co Sn Sn Co Co Sn Co Sn Sn Co Co Sn Co Sn Sn Co Co Sn Co Sn Sn Co Co Sn Co Sn Sn Co Co Sn Co Sn", "substrate_atoms": 60, "positions_from_the_learned_potential_A": [[-6.38, 1.57, 7.37], [-5.14, 4.14, 7.68], [-9.17, 1.01, 8.19], [-7.87, 3.48, 8.14], [-2.37, -0.97, 10.13], [-6.58, 1.56, 10.21], [-5.2, -1.68, 10.8], [-9.45, 0.86, 10.93], [-7.77, 1.69, 12.73], [-2.66, -1.07, 12.85], [-5.21, 0.98, 13.45], [-5.51, -1.79, 13.58], [-3.84, -0.94, 15.36], [-8.08, 1.58, 15.5], [-5.2, 3.63, 16.06], [-5.51, 0.87, 16.19], [-9.32, 1.73, 18.06], [-4.09, -1.1, 18.08], [-6.67, 1.09, 18.92], [-5.43, 3.6, 18.72], [-13.28, -3.72, 7.37], [-12.04, -1.15, 7.68], [-3.75, 1.01, 8.19], [-14.77, -1.81, 8.14], [-13.21, -0.97, 10.13], [-1.17, 1.56, 10.21], [-3.72, 3.62, 10.8], [-4.03, 0.86, 10.93], [-2.35, 1.69, 12.73], [-13.49, -1.07, 12.85], [-12.11, -4.31, 13.45], [-4.03, 3.5, 13.58], [-14.68, -0.93, 15.44], [-2.65, 1.58, 15.5], [-12.15, -1.63, 16.18], [-12.4, -4.4, 16.2], [-3.92, 1.65, 18.0], [-14.94, -1.03, 18.33], [-1.28, 1.01, 18.73], [-12.43, -1.68, 19.13], [-11.8, 1.57, 7.37], [-6.62, -1.15, 7.68], [-10.65, -4.28, 8.19], [-9.35, -1.81, 8.14], [-7.79, -0.97, 10.13], [-12.0, 1.56, 10.21], [-10.62, -1.68, 10.8], [-10.93, -4.44, 10.93], [-9.25, -3.6, 12.73], [-8.07, -1.07, 12.85], [-10.63, 0.98, 13.45], [-10.93, -1.79, 13.58], [-9.27, -0.94, 15.36], [-9.56, -3.71, 15.49], [-6.7, -1.66, 16.03], [-10.91, 0.86, 16.21], [-10.79, -3.47, 18.0], [-9.51, -1.02, 18.11], [-12.13, 1.14, 18.72], [-6.93, -1.64, 18.67], [-10.65, -2.12, 32.95], [-11.28, 0.17, 31.98], [-13.95, 0.88, 31.98], [-13.17, -1.46, 31.48], [-12.61, 0.53, 29.87], [-11.2, -4.11, 29.78], [-13.17, -1.46, 28.36], [-13.87, 0.86, 27.56], [-11.35, 0.2, 27.57], [-3.37, 4.49, 26.8], [-11.19, -4.11, 25.3], [-12.59, 0.57, 25.32], [-10.53, -2.14, 23.79], [-11.32, 0.22, 23.08], [-13.86, 0.86, 23.05], [-13.14, -1.48, 22.66], [-12.63, 0.07, 20.79], [-10.09, -0.24, 20.89], [-3.37, 4.49, 32.95], [-12.39, -3.8, 31.98], [-2.75, 2.21, 31.98], [-1.96, -0.14, 31.48], [-1.41, 1.85, 29.87], [-3.93, 2.51, 29.78], [-1.96, -0.14, 28.36], [-2.67, 2.18, 27.56], [-12.46, -3.77, 27.57], [-4.48, 0.52, 26.8], [-3.98, 2.5, 25.29], [-1.43, 1.78, 25.33], [-3.47, 4.5, 23.81], [-12.46, -3.81, 23.05], [-2.66, 2.15, 23.11], [-1.99, 0.01, 21.96], [-13.58, -3.03, 20.78], [-11.25, -4.46, 20.81], [-4.49, 0.53, 32.95], [-5.12, 2.81, 31.98], [-7.79, 3.53, 31.98], [-7.01, 1.19, 31.48], [-6.46, 3.17, 29.87], [-5.05, -1.46, 29.78], [-7.01, 1.19, 28.36], [-7.71, 3.5, 27.56], [-5.19, 2.84, 27.57], [-9.53, 1.85, 26.8], [-5.05, -1.45, 25.28], [-6.46, 3.19, 25.29], [-4.55, 0.54, 23.73], [-5.25, 2.89, 22.97], [-7.67, 3.52, 23.03], [-7.04, 1.2, 22.02], [-6.54, 3.25, 20.68], [-3.79, 2.83, 20.88], [-9.53, 1.85, 32.95], [-6.23, -1.16, 31.98], [-8.91, -0.44, 31.98], [-8.12, -2.78, 31.48], [-7.57, -0.8, 29.87], [-10.09, -0.14, 29.78], [-8.12, -2.78, 28.36], [-8.83, -0.47, 27.56], [-6.3, -1.13, 27.57], [-10.64, -2.12, 26.8], [-10.05, -0.13, 25.3], [-7.56, -0.82, 25.3], [-9.5, 1.85, 23.74], [-6.37, -1.15, 23.0], [-8.77, -0.49, 23.04], [-8.14, -2.92, 21.96], [-7.64, -0.86, 20.69], [-5.03, -1.3, 20.87]], "relaxed_positions_A": [[-6.38, 1.57, 7.37], [-5.14, 4.14, 7.68], [-9.17, 1.01, 8.19], [-7.87, 3.48, 8.14], [-2.37, -0.97, 10.13], [-6.58, 1.56, 10.21], [-5.2, -1.68, 10.8], [-9.45, 0.86, 10.93], [-7.77, 1.69, 12.73], [-2.66, -1.07, 12.85], [-5.21, 0.98, 13.45], [-5.51, -1.79, 13.58], [-3.85, -0.94, 15.36], [-8.08, 1.58, 15.51], [-5.2, 3.66, 16.08], [-5.51, 0.89, 16.2], [-9.33, 1.74, 18.07], [-4.08, -1.09, 18.09], [-6.69, 1.12, 18.88], [-5.43, 3.61, 18.75], [-13.28, -3.72, 7.37], [-12.04, -1.15, 7.68], [-3.75, 1.01, 8.19], [-14.77, -1.81, 8.14], [-13.21, -0.97, 10.13], [-1.17, 1.56, 10.21], [-3.72, 3.62, 10.8], [-4.03, 0.86, 10.93], [-2.35, 1.69, 12.73], [-13.49, -1.07, 12.85], [-12.11, -4.31, 13.45], [-4.03, 3.5, 13.58], [-14.68, -0.93, 15.43], [-2.67, 1.59, 15.5], [-12.15, -1.63, 16.18], [-12.43, -4.38, 16.19], [-3.94, 1.66, 18.02], [-14.92, -1.0, 18.3], [-1.29, 1.02, 18.72], [-12.46, -1.71, 19.15], [-11.8, 1.57, 7.37], [-6.62, -1.15, 7.68], [-10.65, -4.28, 8.19], [-9.35, -1.81, 8.14], [-7.79, -0.97, 10.13], [-12.0, 1.56, 10.21], [-10.62, -1.68, 10.8], [-10.93, -4.44, 10.93], [-9.25, -3.6, 12.73], [-8.07, -1.07, 12.85], [-10.63, 0.98, 13.45], [-10.93, -1.79, 13.58], [-9.27, -0.93, 15.37], [-9.57, -3.7, 15.49], [-6.71, -1.64, 16.03], [-10.92, 0.87, 16.22], [-10.8, -3.44, 18.0], [-9.51, -0.99, 18.13], [-12.14, 1.19, 18.74], [-6.92, -1.61, 18.66], [-10.62, -2.13, 32.97], [-11.25, 0.16, 32.01], [-13.93, 0.88, 32.01], [-13.14, -1.47, 31.51], [-12.59, 0.52, 29.89], [-11.18, -4.11, 29.81], [-13.14, -1.47, 28.39], [-13.85, 0.85, 27.59], [-11.32, 0.19, 27.59], [-3.35, 4.49, 26.83], [-11.16, -4.12, 25.32], [-12.56, 0.53, 25.35], [-10.5, -2.15, 23.81], [-11.29, 0.2, 23.12], [-13.83, 0.84, 23.08], [-13.11, -1.49, 22.64], [-12.56, 0.06, 20.78], [-10.03, -0.24, 20.94], [-3.35, 4.49, 32.97], [-12.36, -3.81, 32.01], [-2.72, 2.2, 32.01], [-1.94, -0.14, 31.51], [-1.39, 1.84, 29.89], [-3.91, 2.5, 29.81], [-1.94, -0.14, 28.39], [-2.64, 2.17, 27.59], [-12.44, -3.78, 27.59], [-4.46, 0.52, 26.83], [-3.96, 2.49, 25.32], [-1.39, 1.81, 25.35], [-3.44, 4.49, 23.83], [-12.42, -3.81, 23.1], [-2.63, 2.15, 23.15], [-1.98, -0.0, 22.0], [-13.55, -3.09, 20.82], [-11.22, -4.44, 20.82], [-4.46, 0.52, 32.97], [-5.09, 2.81, 32.01], [-7.77, 3.52, 32.01], [-6.99, 1.18, 31.51], [-6.43, 3.16, 29.89], [-5.02, -1.47, 29.81], [-6.98, 1.18, 28.39], [-7.69, 3.49, 27.59], [-5.17, 2.83, 27.59], [-9.51, 1.84, 26.83], [-5.02, -1.46, 25.3], [-6.44, 3.18, 25.31], [-4.51, 0.53, 23.75], [-5.21, 2.89, 22.98], [-7.64, 3.5, 23.06], [-7.0, 1.19, 22.03], [-6.58, 3.25, 20.69], [-3.74, 2.85, 20.91], [-9.51, 1.84, 32.97], [-6.21, -1.16, 32.01], [-8.88, -0.45, 32.01], [-8.1, -2.79, 31.51], [-7.54, -0.8, 29.89], [-10.07, -0.15, 29.81], [-8.09, -2.79, 28.39], [-8.8, -0.47, 27.59], [-6.28, -1.13, 27.59], [-10.62, -2.13, 26.83], [-10.02, -0.14, 25.32], [-7.52, -0.81, 25.34], [-9.47, 1.85, 23.76], [-6.35, -1.15, 23.05], [-8.72, -0.5, 23.08], [-8.12, -2.94, 21.98], [-7.61, -0.88, 20.71], [-5.03, -1.35, 20.91]], "largest_force_eV_per_A": 0.023}, "run_times": ["structure search with the learned potential PET-MAD and D3 (132 atoms): 187 s on 16 vCPUs (AMD EPYC).", "r²SCAN+rVV10 relaxation of a slab in our DFT code, 5 runs (60 to 132 atoms): 84 to 835 s each on 16 vCPUs (AMD EPYC, Intel Xeon).", "r²SCAN+rVV10 single point of a slab in our DFT code, 2 runs (132 atoms): 308 to 788 s each on 60 vCPUs (AMD EPYC, Intel Xeon).", "r²SCAN+rVV10 single point of a slab in our DFT code, 3 runs (60 to 72 atoms): 73 to 163 s each on 16 vCPUs (AMD EPYC)."]}